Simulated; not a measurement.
{"formula": "LiFeSiO4", "space_group": "Pc", "property": "orbital make-up of the electronic states", "method": {"name": "r²SCAN+U (U = 2.5 eV on Fe), with Löwdin's projections of the states", "program": "our DFT code", "known_error": "In our tests on eleven compounds of Cr to Ni, VASP's U, which acts on other orbitals than our DFT code's, gave the d states 1 to 9 points more of the valence edge, in one made the lowest empty state another band's, and moved the d states' centre up by up to 0.4 eV and the anion's p down by up to 0.6 in the five where those were compared, while another choice of orbitals often changes a share by 10 to 60% of itself."}, "notes": ["Our DFT code projects the states on free atoms' orbitals, made orthogonal by Löwdin's method, and our own script averages over energy, so counts and shares are approximate.", "A shell's centre is the mean energy of the middle 80% of its filled states, over all its element's atoms, and its marks are the means around their 10% and 90% points. Its count includes its share of the bonds, so a formally empty shell has one too.", "What a shell has below the lowest energy that is counted, as in the 2s bands of N, O and F, is left out, so its count can be short.", "Energies are from the valence-band top, and states are counted down to −12 eV. A shell may have gaps between its marks, so its centre is a mean and needn't be a level. Weight in a distant band can pull a mark far out, and the centre too.", "The U lowers the filled states of the shell that it acts on and raises the empty ones, so these figures depend on its size.", "The shares of the highest filled and the lowest empty state are means over any states that are degenerate with them. Those within 0.3 eV can differ, since a flatter band nearby can outweigh that state.", "The rest of the states lies in shells that aren't named, such as most elements' outer s, or in no orbital, as between the atoms. Most metals' empty p shells aren't projected on, so their neighbours' counts and shares take in part of that weight.", "The remaining notes are on the crystal's structure and ground state.", "In our tests on oxides, the gap in r²SCAN with a U missed measured ones by 0.5 eV on average, and was about as often too wide as too narrow.", "r²SCAN+U can choose the wrong magnetic order, or give one to a crystal that really has none."], "values": {"filled_shells": {"Fe 3d": {"electrons_per_atom": 5.7, "centre_eV": -5.06, "lower_mark_eV": -6.7, "upper_mark_eV": -1.2}, "Si 3p": {"electrons_per_atom": 0.9, "centre_eV": -3.87, "lower_mark_eV": -5.7, "upper_mark_eV": -1.9}, "O 2p": {"electrons_per_atom": 5.2, "centre_eV": -2.34, "lower_mark_eV": -5.4, "upper_mark_eV": -0.3}}, "shares_within_0.3_eV_of_the_valence_band_top_percent": {"O 2p": 89, "Fe 3d": 9, "the rest": 2}, "shares_within_0.3_eV_of_the_conduction_band_bottom_percent": {"Fe 3d": 86, "O 2p": 10, "Si 3p": 1, "the rest": 2}, "shares_of_the_highest_filled_state_percent": {"O 2p": 90, "Fe 3d": 9, "the rest": 1}, "shares_of_the_lowest_empty_state_percent": {"Fe 3d": 90, "O 2p": 7, "the rest": 2}}, "structure": {"cell": {"a": 4.966, "b": 5.541, "c": 7.764, "beta": 128.98}, "sites": [["Li", "2a", 0, 0.1655, 0], ["Fe", "2a", 0.2467, 0.336, 0.7478], ["Si", "2a", 0.7453, 0.3321, 0.251], ["O", "2a", 0.036, 0.1756, 0.473], ["O", "2a", 0.4001, 0.3614, 0.2317], ["O", "2a", 0.6331, 0.2065, 0.0235], ["O", "2a", 0.8987, 0.3979, 0.772]], "relaxed_in": "r²SCAN+U (U = 2.5 eV on Fe)", "starting_structure": "a calculated one from the Materials Project"}, "ground_state": {"method": "r²SCAN+U", "program": "our DFT code", "energy_above_hull_meV_per_atom": 82, "magnetic_order": "antiferromagnetic"}, "notes_on_the_results": {"notes": ["The remaining notes are on the crystal's structure and ground state.", "Another structure of this formula, one from the Materials Project in space group R3, lies 62 meV per atom below the crystal."]}, "run_times": {"this_property": ["Our DFT code, r²SCAN+U single point with density of states (28 atoms, 80 k-points, 560-point k-mesh for the density of states, spin-polarised): 1.9 min on 16 vCPUs (AMD EPYC)."]}}